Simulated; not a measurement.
{"formula": "CuBeGaSe3", "space_group": "Cm", "property": "point defect", "of": {"defect": "Se vacancy", "site": ["Se", "2a", 0.4933, 0, 0.7338]}, "method": {"name": "HSE06 supercell at one k-point, with the atoms held where r²SCAN left them after a search in PBEsol, and corrected for its size", "program": "VASP 6.6.1, with our DFT code for the band gap and the permittivities, and pydefect 0.10.1 for the correction", "known_error": "Seven anion vacancies' levels were 0.5 eV from measured ones on average."}, "notes": ["Only the nearest neighbours are listed, so longer bonds may be left out.", "The remaining notes are on the crystal's structure and ground state.", "r²SCAN puts Cu's and Ag's filled d levels too high, so such a compound's gap is typically 0.6 to 1.1 eV too narrow, and can close."], "caution": "Some of these results are doubtful; see the notes after them.", "values": {"host_band_gap_eV": 1.79, "stable_charges": [0, -1, -2], "transition_levels": [{"charges": "0/-1", "above_valence_band_eV": 1.39, "below_conduction_band_eV": 0.41}, {"charges": "-1/-2", "above_valence_band_eV": 1.69, "below_conduction_band_eV": 0.1}]}, "structure": {"cell": {"a": 12.736, "b": 3.841, "c": 5.482, "beta": 115.42}, "sites": [["Cu", "2a", 0, 0, 0], ["Be", "2a", 0.3395, 0, 0.3417], ["Ga", "2a", 0.6694, 0, 0.6829], ["Se", "2a", 0.1771, 0, 0.4139], ["Se", "2a", 0.4933, 0, 0.7338], ["Se", "2a", 0.8373, 0, 0.1153]], "relaxed_in": "r²SCAN", "starting_structure": "a calculated one, made by putting other elements into a structure from the Materials Project or the Crystallography Open Database and relaxing it with the learned potential PET-OMat"}, "ground_state": {"method": "r²SCAN", "program": "our DFT code", "energy_above_hull_meV_per_atom": 27, "magnetic_order": "none"}, "notes_on_the_results": {"notes": ["Charges from +2 to −4 were calculated, in a supercell of 54 atoms whose images lie 11.5 Å apart. There, at one mean-value k-point, away from Γ, VASP relaxed 21 defect structures with PBEsol, and then, with r²SCAN, the best at each charge that the defect held. A relaxation stops, often at its first step in the second functional, once it is predicted to gain under 4 meV more in the first or 8 meV in the second, and that gain is counted. One that runs out of steps may have up to 50 meV left. The size correction (after Kumagai and Oba) uses a static permittivity of 9.7 to 10.3 by axis. Of three sites it is on the one that is lowest at a charge of +2, by 0.21 and 0.52 eV in PBEsol. Its other charges were started only there, and on another site its levels may differ.", "VASP then ran HSE06 on four of the defect's structures and on the perfect cell, with the atoms held. Those are the states that were stable in r²SCAN or might become so, and the hybrid hasn't tested any other charge. The valence-band top is the perfect cell's highest level, moved by r²SCAN's step from its k-point to the true top, and the gap of 1.8 eV is HSE06's by our DFT code.", "As the Fermi level rises through the gap, the defect's charge goes from 0 to −1, then −2. (0/−1) lies 1.39 eV above the valence-band top and 0.41 eV below the conduction-band bottom. (−1/−2) lies 1.69 eV above the valence-band top and 0.10 eV below the conduction-band bottom. No positive state was found to be stable in the gap.", "Counting from the valence-band top, the study from r²SCAN's energies, in the same gap, has (0/−1) at 1.23 eV; (−1/−2) at 1.56 eV.", "At a charge of 0, its nearest Be (at first 2.20 Å away) moves about 0.45 Å outwards, its nearest Ga (at first 2.38 Å away) moves about 0.6 Å inwards, and its 2 nearest Cu (at first 2.39 Å away) move about 0.75 Å inwards. At a charge of −1, with one unpaired electron and 71% of the atoms' spin on one Ga, one Be, two Cu and one Se, one Cu atom nearby moves 1.6 Å towards the site, and then has 1 Cu at 2.36 Å, 1 Be at 2.37 Å, 1 Ga at 2.46 Å and 1 Se at 2.49 Å, while one other Cu atom moves 1.6 Å towards the site. At a charge of −2, one Cu atom nearby moves 1.7 Å towards the site, and then has 1 Be at 2.25 Å, 1 Cu at 2.43 Å, 1 Ga at 2.53 Å and 2 Se at 2.55 to 2.67 Å, while one other Cu atom moves 1.3 Å towards the site.", "That near the conduction-band bottom, and at so high a charge, (−1/−2) may not lie in the gap at all, given the error of the correction for the cell's size."]}, "run_times": {"this_property": ["Our DFT code, r²SCAN single point (6 atoms, 72 k-points): 5 s on 4 vCPUs (AMD EPYC 9R45).", "Our DFT code, HSE06 single point with band energies (6 atoms, 135 k-points, bands at 4 k-points): 91 s on 16 vCPUs (AMD EPYC).", "Our DFT code, r²SCAN single point with band energies (6 atoms, 144 k-points, bands at 4 k-points): 9 s on 4 vCPUs (AMD EPYC).", "Our DFT code, r²SCAN DFPT Γ-point phonons, permittivity and Born charges with their ground state (6 atoms, 192 k-points, 1,296-point k-mesh for the density and further k-points of its own for the field's response): 2.0 min on 16 vCPUs (AMD EPYC).", "pydefect, finite-size charge corrections, 24 runs: 2 s each on 4 vCPUs (AMD EPYC), summing to 48 s.", "Its runs, timed or not, include those on the perfect crystal, and the semilocal search for the defect's structures."]}}